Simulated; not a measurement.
{"material": "amorphous Si₇₆Y₁₇B₇ oxide", "family": "silicate glasses and oxynitrides", "design": {"base": "Si", "second": "Y", "second_percent": 17, "third": "B", "third_percent": 7, "fourth": null, "fourth_percent": 0, "nitrogen": 0}, "nominal_atomic_percent": {"B": 2.43, "O": 65.28, "Si": 26.39, "Y": 5.9}, "method": "One cell of this glass, which learned potentials quenched from the melt and DFT then relaxed. One cell's values scatter about the glass's. Springs kept the hot anions from pairing. So fast a quench leaves more disorder than a real glass has, and the composition may really crystallise or unmix. VASP then calculated the cells in r²SCAN+rVV10 at one k-point, without spin. A cell counts as relaxed if no force is over 0.15 eV/Å. A learned potential proposes how the ions follow a strain or a field, and directions in which it slides are pinned. That can leave one cell's modulus a fifth too high. The moduli are Voigt's averages, an upper bound. Neighbours are counted within 1.32 times the cation's usual distance to its three nearest anions, and their means are over the cations. The mean bond length averages each kind of bond's median. The formation energy is from the elements' crystals and molecules, whose runs had their own cutoff and k-meshes, with no correction. The electrons' responses are plain r²SCAN's. The spectrum is of independent electrons on a finer mesh, with the empty bands raised by HSE06's shift. Tauc's line is fitted where α is 30,000 to 200,000 per cm, and no gap is given where it ends well below the cells' lowest transitions. The index is at 633 nm, from ε∞ in a finite field, with that spectrum's dispersion.", "check_against_measurements": {"summary": "Against measurements on dense films and bulk glasses of oxides and oxynitrides, this method's mean error, and its root-mean-square error in a change, were: density 1% low and 5% (45 cases); Young's modulus 18% low and 21% (29 cases); index 1% high and 3% (34 cases); dielectric constant κ 3% low and 37% (76 cases); Tauc gap 13% low and 23% (31 cases, and 1 with no value). Over amorphous materials of all sorts, they were 1% high and 2% for 50 bond lengths, and 1% high and 13% for 53 coordination numbers. No formation energy or thermal conductivity was compared.", "properties": {"density": {"bar": "met", "least_change_taken_as_resolved": "12%"}, "Young's modulus": {"bar": "missed, with an error in a change of 21% (23% among films), against a bar of 11% and 64% for predicting no change", "least_change_taken_as_resolved": "26%"}, "refractive index": {"bar": "missed, with an error in a change of 4.1% among films, against a bar of 3.5% and 19% for predicting no change", "least_change_taken_as_resolved": "7%"}, "dielectric constant κ": {"bar": "missed, with an error in a change of 37% (45% among films), against a bar of 15% and 90% for predicting no change", "least_change_taken_as_resolved": "57%"}, "Tauc gap": {"bar": "missed, with an error in a change of 23%, against a bar of 9% and 39% for predicting no change", "least_change_taken_as_resolved": "26%"}, "mean bond length": {"bar": "missed, with an error in a change of 2.7% among films, against a bar of 2% and 22% for predicting no change", "least_change_taken_as_resolved": "4%"}, "mean coordination number": {"bar": "missed, with an error in a change of 13% (15% among films), against a bar of 10% and 69% for predicting no change", "least_change_taken_as_resolved": "17%"}}}, "caution": "Some of these results are doubtful; see the notes after them.", "atoms_in_the_cell": {"B": 3, "O": 64, "Si": 26, "Y": 5}, "density_g_per_cm3": 2.536, "youngs_modulus_gpa": 56.639, "mean_coordination": 4.059, "mean_bond_length_angstrom": 1.71, "formation_energy_ev_per_atom": -3.031, "static_dielectric_constant": 4.936, "refractive_index": 1.527, "tauc_gap_ev": 6.537, "bulk_modulus_gpa": 37.205, "shear_modulus_gpa": 22.723, "electronic_dielectric_constant": 2.3, "hse06_gap_between_levels_at_gamma_ev": 5.716, "failures": [], "structure_from_the_learned_potential": {"cubic_cell_side_angstrom": 11.373, "positions_angstrom": {"B": [[7.548, 2.306, 8.387], [3.787, 5.941, 11.25], [9.178, 10.117, 5.647]], "O": [[9.111, 9.159, 6.594], [5.671, 7.414, 2.015], [11.133, 10.549, 11.01], [3.984, 3.331, 2.561], [5.065, 6.647, 7.014], [0.6, 5.913, 5.538], [2.769, 5.225, 6.901], [7.469, 2.267, 5.175], [6.32, 10.85, 1.438], [2.618, 0.904, 10.892], [5.589, 8.395, 5.253], [10.007, 7.093, 7.769], [10.674, 3.81, 0.998], [9.406, 0.955, 3.697], [9.763, 9.878, 4.425], [4.822, 0.816, 3.059], [8.545, 4.119, 2.506], [5.781, 8.986, 11.145], [6.978, 11.357, 3.94], [1.128, 8.549, 9.924], [2.713, 10.54, 4.462], [10.454, 4.56, 8.042], [10.82, 5.222, 3.326], [1.01, 8.959, 1.122], [4.476, 4.845, 8.799], [9.586, 6.203, 1.293], [2.264, 1.232, 2.915], [10.454, 2.732, 9.886], [3.712, 4.658, 0.367], [9.529, 4.549, 5.519], [0.653, 6.128, 9.294], [8.482, 10.787, 10.666], [2.57, 1.795, 7.14], [8.587, 11.308, 5.965], [5.06, 11.302, 10.532], [6.296, 5.166, 4.55], [9.551, 10.454, 1.782], [7.07, 1.112, 8.642], [6.264, 9.033, 7.778], [0.872, 1.001, 5.297], [9.456, 5.907, 10.041], [3.748, 10.179, 1.252], [4.915, 3.041, 6.893], [9.752, 7.074, 5.075], [4.43, 2.222, 9.29], [6.164, 4.206, 1.29], [3.004, 5.612, 4.341], [8.308, 3.132, 0.097], [0.367, 11.044, 3.109], [4.768, 0.359, 6.477], [4.999, 6.515, 11.015], [7.12, 1.93, 2.133], [1.44, 3.539, 5.467], [3.691, 2.163, 4.875], [2.594, 6.561, 11.034], [3.034, 7.165, 8.596], [6.765, 3.494, 8.503], [4.777, 2.17, 0.431], [7.558, 7.199, 11.358], [10.077, 8.191, 11.074], [8.795, 2.559, 7.847], [10.082, 1.266, 0.609], [7.584, 7.013, 6.611], [0.005, 2.221, 7.417]], "Si": [[5.115, 10.278, 0.494], [10.094, 10.926, 3.225], [6.022, 7.474, 0.469], [1.209, 2.21, 6.348], [9.947, 4.835, 2.053], [4.102, 1.316, 10.582], [10.284, 2.997, 8.298], [1.855, 7.121, 9.709], [9.143, 7.543, 6.485], [6.363, 0.609, 2.552], [7.532, 3.369, 1.511], [6.142, 7.853, 6.719], [8.148, 0.935, 4.754], [3.68, 1.965, 3.314], [10.503, 5.959, 8.799], [4.023, 1.768, 6.412], [9.908, 2.758, 0.02], [5.124, 3.406, 8.459], [3.826, 5.991, 7.814], [4.664, 3.624, 1.117], [9.69, 11.089, 0.257], [0.142, 8.933, 11.178], [9.137, 6.888, 11.294], [1.578, 0.218, 4.094], [2.0, 5.097, 5.463], [10.514, 5.622, 4.885]], "Y": [[4.956, 6.504, 3.924], [4.84, 10.44, 4.851], [1.779, 10.986, 1.05], [6.884, 10.487, 9.269], [7.48, 4.254, 5.942]]}}, "structure_relaxed_by_dft": {"cubic_cell_side_angstrom": 11.346, "positions_angstrom": {"B": [[7.514, 2.416, 8.436], [3.824, 5.951, 11.198], [9.172, 10.108, 5.677]], "O": [[9.116, 9.144, 6.626], [5.697, 7.394, 1.929], [11.073, 10.516, 11.012], [3.965, 3.294, 2.547], [5.133, 6.572, 7.096], [0.613, 5.939, 5.501], [2.754, 5.272, 6.871], [7.452, 2.278, 5.182], [6.306, 10.796, 1.45], [2.598, 0.872, 10.9], [5.508, 8.274, 5.197], [9.995, 7.022, 7.725], [10.643, 3.761, 0.989], [9.376, 0.949, 3.694], [9.743, 9.859, 4.45], [4.793, 0.778, 3.071], [8.53, 4.082, 2.514], [5.807, 8.962, 11.05], [6.957, 11.317, 3.969], [1.211, 8.645, 9.928], [2.708, 10.518, 4.471], [10.683, 4.519, 8.04], [10.796, 5.195, 3.318], [0.966, 8.905, 1.157], [4.329, 4.821, 8.84], [9.557, 6.155, 1.268], [2.248, 1.21, 2.91], [10.387, 2.666, 9.855], [3.707, 4.698, 0.404], [9.508, 4.601, 5.56], [0.691, 6.235, 9.305], [8.423, 10.7, 10.639], [2.533, 1.798, 7.129], [8.576, 11.302, 5.991], [5.064, 11.282, 10.498], [6.284, 5.168, 4.511], [9.479, 10.392, 1.798], [7.138, 1.18, 8.674], [6.221, 9.071, 7.634], [0.843, 0.995, 5.268], [9.486, 5.804, 9.987], [3.756, 10.089, 1.205], [4.881, 3.078, 6.9], [9.745, 7.101, 5.031], [4.351, 2.176, 9.237], [6.139, 4.206, 1.321], [3.008, 5.536, 4.3], [8.253, 3.125, 0.098], [0.351, 10.996, 3.096], [4.763, 0.393, 6.499], [5.05, 6.472, 10.907], [7.075, 1.91, 2.149], [1.395, 3.541, 5.492], [3.674, 2.177, 4.876], [2.657, 6.628, 11.001], [3.059, 7.233, 8.547], [6.665, 3.544, 8.602], [4.769, 2.19, 0.39], [7.584, 7.159, 11.238], [10.102, 8.105, 10.978], [8.717, 2.79, 7.845], [9.978, 1.237, 0.629], [7.58, 7.009, 6.564], [11.274, 2.127, 7.375]], "Si": [[5.134, 10.229, 0.463], [10.054, 10.882, 3.226], [6.06, 7.447, 0.382], [1.163, 2.189, 6.337], [9.928, 4.797, 2.044], [4.076, 1.295, 10.556], [10.268, 2.997, 8.273], [1.912, 7.209, 9.69], [9.141, 7.53, 6.458], [6.337, 0.577, 2.572], [7.496, 3.346, 1.528], [6.12, 7.804, 6.665], [8.126, 0.94, 4.765], [3.663, 1.939, 3.32], [10.557, 5.93, 8.766], [3.997, 1.794, 6.418], [9.847, 2.722, 0.017], [5.04, 3.416, 8.483], [3.809, 5.996, 7.814], [4.642, 3.622, 1.114], [9.618, 11.03, 0.273], [0.146, 8.912, 11.153], [9.152, 6.814, 11.217], [1.555, 0.201, 4.085], [1.993, 5.085, 5.44], [10.497, 5.639, 4.865]], "Y": [[4.932, 6.44, 3.785], [4.813, 10.371, 4.933], [1.795, 10.909, 1.074], [6.878, 10.506, 9.166], [7.446, 4.276, 5.926]]}}, "notes_on_the_results": {"known_limit": "Over the 6 cells of amorphous Si₇₆Y₁₇B₇ oxide, 2 of the 14 B atoms have only two neighbours. The learned potential's fast quench often leaves such atoms, so boron's coordination here, and the properties that depend on it, needn't be a real glass's."}, "run_times": ["melt and quench on the learned potential PET-MAD-S 1.6 (with VASP's single points, to correct its pressure), 6 runs (98 atoms): 6,956 to 8,759 s each on 4 vCPUs (AMD EPYC).", "r²SCAN+rVV10 relaxation in VASP, 6 runs (98 atoms): 244 to 967 s each on 16 vCPUs (AMD EPYC, Intel Xeon).", "r²SCAN response to a field in VASP, 4 runs (98 atoms): 1,229 to 2,014 s each on 16 vCPUs (AMD EPYC).", "r²SCAN+rVV10 force constants in VASP, 4 runs (98 atoms): 377 to 905 s each on 16 vCPUs (AMD EPYC, Intel Xeon).", "r²SCAN+rVV10 elastic constants in VASP, 6 runs (98 atoms): 681 to 2,600 s each on 16 vCPUs (AMD EPYC, Intel Xeon).", "HSE06 levels in VASP, 4 runs (98 atoms): 123 to 208 s each on 16 vCPUs (AMD EPYC, Intel Xeon).", "r²SCAN optical spectrum in VASP, 4 runs (98 atoms): 477 to 693 s each on 16 vCPUs (AMD EPYC, Intel Xeon).", "r²SCAN response to a field in VASP (again, by damped steps, as the Born charges had missed their sum rule) (98 atoms): 1,943 s on 16 vCPUs (AMD EPYC)."]}